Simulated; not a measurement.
{"formula": "Ba2Mg3Zn", "space_group": "R-3m", "property": "electric field gradients and quadrupole couplings", "method": {"name": "r²SCAN", "program": "dft", "known_error": "In our tests on 74 crystals, none a known magnet or with a U, 83 quadrupole couplings lay typically 10% from the measured ones, but small ones can be far off, and in four salts with nearly degenerate d orbitals Fe's Mössbauer splittings were mostly 1.6 to 3 times too large."}, "notes": ["The gradients are for atoms at rest. Vzz is the tensor's principal value of largest size. A coupling is the size of eQVzz/h, for the isotope's tabulated quadrupole moment Q (Stone, IAEA, INDC(NDS)-0833, 2021).", "The gradients are those of the magnetic state, whose order, uneven filling of the orbitals or slight distortion can give a site a gradient or an asymmetry that the structure's symmetry forbids. Where it makes a site's atoms differ, the largest is given. An NQR line leaves out the hyperfine field of that order, which would split it."], "caution": "Some of these results are doubtful; see the notes after them.", "values": {"sites": {"Ba": {"Vzz_1e21_V_per_m2": -2.43, "asymmetry": 0.0, "isotope": "137Ba", "quadrupole_coupling_size_MHz": 13.9, "highest_NQR_line_MHz": 6.93}, "Mg": {"Vzz_1e21_V_per_m2": 0.38, "asymmetry": 0.41, "isotope": "25Mg", "quadrupole_coupling_size_MHz": 1.81, "highest_NQR_line_MHz": 0.526}, "Zn": {"Vzz_1e21_V_per_m2": 0.54, "asymmetry": 0.0, "Vzz_axis": "along c", "isotope": "67Zn", "quadrupole_coupling_size_MHz": 1.58, "highest_NQR_line_MHz": 0.474}}}, "structure": {"cell": {"a": 6.417, "c": 15.988}, "sites": [["Ba", "6c", 0, 0, 0.3726], ["Mg", "9d", 0.5, 0, 0.5], ["Zn", "3a", 0, 0, 0]], "relaxed_in": "r²SCAN", "starting_structure": "a calculated one from the Alexandria database"}, "ground_state": {"method": "r²SCAN", "program": "dft", "energy_above_hull_meV_per_atom": 59, "magnetic_order": "ferromagnetic", "kind_of_order_is_decided_in_this_method": false}, "notes_on_the_results": {"notes": ["At Ba and Mg, a coarser mesh of k-points may change the gradient by up to a quarter, or by 0.04 × 10²¹ V/m² where it is small.", "The remaining notes are on the crystal's structure and ground state.", "The magnetic order is undecided, since the lowest states are too close to rank with confidence. DFT often gives a metal weak moments that the real one lacks, so this one's may not be real."]}, "run_times": {"this_property": ["r²SCAN single point with electric field gradients, 2 runs (6 atoms, spin-polarised): 23 s (1,024 k-points) and 47 s (13×13×13 k-mesh) on 16 vCPUs (AMD EPYC)."]}}